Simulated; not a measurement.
{"formula": "MgHg2S3", "space_group": "Cmc2_1", "property": "Seebeck coefficient against doping and temperature", "of": {"carriers": "holes"}, "method": {"name": "Boltzmann equation at a constant relaxation time, on r²SCAN's bands with spin–orbit coupling and without rVV10", "program": "The DFT code and BoltzTraP2 26.3.1", "known_error": "In our only tests with gaps over 1 eV in r²SCAN, on three oxides and TiCoSb, whose gaps reach 2.2 eV, it fell short of all 14 measured coefficients, typically by a third."}, "notes": ["BoltzTraP2 interpolated the bands from 118 k-points that symmetry leaves distinct, and misses further points near the edges by about 1 meV.", "Each mass is that of one parabolic band with as many holes and the same conductivity or Seebeck coefficient.", "The values without an axis are for grains of all orientations side by side.", "While one sign of carrier conducts, the coefficient depends on how the relaxation time changes with energy, and not on its length. The second set of values has scattering in proportion to the density of states, which in doped crystals missed measurements by more, nearly always falling short, and sometimes had the wrong sign.", "Doping only moves the Fermi level in the static crystal's bands, which is crude at 10²¹ per cm³. Phonon drag and polarons are left out, and whether the crystal can be so doped or so heated isn't calculated.", "The remaining notes are on the crystal's structure and ground state.", "Without spin–orbit coupling, a narrow gap in r²SCAN+rVV10 of a compound of Sb, Te, Hg or Tl can be too wide as well as too narrow."], "caution": "Some of these results are doubtful; see the notes after them.", "structure": {"cell": {"a": 12.297, "b": 7.113, "c": 6.719}, "sites": [["Mg", "4a", 0, 0.1656, 0], ["Hg", "8b", 0.1652, 0.3282, 0.4989], ["S", "4a", 0, 0.1514, 0.3625], ["S", "8b", 0.1608, 0.3306, 0.8799]], "relaxed_in": "r²SCAN+rVV10", "starting_structure": "a calculated one from the Alexandria database"}, "values": {"net_doping_per_cm3": [1e+18, 1e+19, 1e+20, 1e+21], "seebeck_coefficient_microvolt_per_K": {"300 K": [566, 371, 195, 73], "600 K": [684, 487, 294, 128], "900 K": [727, 546, 350, 167]}, "seebeck_coefficient_with_scattering_by_density_of_states_microvolt_per_K": {"300 K": [455, 266, 119, 37], "600 K": [591, 394, 210, 72], "900 K": [184, 457, 271, 106]}, "seebeck_coefficient_by_axis_microvolt_per_K": {"a": {"300 K": [554, 360, 187, 67], "600 K": [671, 474, 282, 116], "900 K": [711, 530, 335, 152]}, "b": {"300 K": [565, 370, 192, 70], "600 K": [679, 481, 289, 124], "900 K": [722, 540, 344, 162]}, "c": {"300 K": [587, 391, 212, 80], "600 K": [706, 509, 315, 143], "900 K": [746, 567, 370, 184]}}, "conductivity_over_relaxation_time_1e18_per_ohm_m_s": {"300 K": [0.021, 0.21, 2.0, 19], "600 K": [0.02, 0.2, 1.9, 18], "900 K": [0.018, 0.18, 1.8, 17]}, "conductivity_over_relaxation_time_by_axis_1e18_per_ohm_m_s": {"a": {"300 K": [0.024, 0.23, 2.2, 19], "600 K": [0.02, 0.2, 2.0, 17], "900 K": [0.018, 0.17, 1.7, 15]}, "b": {"300 K": [0.024, 0.23, 2.3, 20], "600 K": [0.021, 0.21, 2.1, 19], "900 K": [0.019, 0.19, 1.9, 17]}, "c": {"300 K": [0.016, 0.16, 1.6, 19], "600 K": [0.017, 0.17, 1.8, 19], "900 K": [0.018, 0.18, 1.8, 18]}}, "undoped_seebeck_coefficient_microvolt_per_K": {"600 K": -758, "900 K": -495}, "undoped_seebeck_coefficient_with_scattering_by_density_of_states_microvolt_per_K": {"600 K": -954, "900 K": -626}, "undoped_seebeck_coefficient_by_axis_microvolt_per_K": {"a": {"600 K": -742, "900 K": -498}, "b": {"600 K": -732, "900 K": -481}, "c": {"600 K": -798, "900 K": -505}}, "undoped_conductivity_over_relaxation_time_1e18_per_ohm_m_s": {"600 K": 7.1e-05, "900 K": 0.0057}, "undoped_conductivity_over_relaxation_time_by_axis_1e18_per_ohm_m_s": {"a": {"600 K": 7e-05, "900 K": 0.0055}, "b": {"600 K": 7.1e-05, "900 K": 0.0056}, "c": {"600 K": 7.3e-05, "900 K": 0.0059}}, "undoped_carriers_of_each_sign_per_cm3": {"600 K": 420000000000000.0, "900 K": 3.6e+16}, "fermi_level_below_the_valence_band_top_eV": {"300 K": [-0.09, -0.03, 0.04, 0.18], "600 K": [-0.26, -0.14, -0.01, 0.16], "900 K": [-0.45, -0.28, -0.09, 0.13]}, "conductivity_mass_in_electron_masses": {"300 K": [1.3, 1.4, 1.4, 1.5], "600 K": [1.4, 1.4, 1.5, 1.5], "900 K": [1.6, 1.6, 1.6, 1.7]}, "seebeck_mass_in_electron_masses": {"300 K": [1.8, 1.8, 2.0, 2.5], "600 K": [2.2, 2.2, 2.3, 2.5], "900 K": [2.3, 2.3, 2.3, 2.4]}, "highest_power_factor_over_relaxation_time_1e10_W_per_m_K2_s": {"300 K": 10, "600 K": 30, "900 K": 47}, "doping_at_that_power_factor_per_cm3": {"300 K": 6e+20, "600 K": 9e+20, "900 K": 1e+21}, "seebeck_coefficient_at_that_power_factor_microvolt_per_K": {"300 K": 94, "600 K": 133, "900 K": 167}, "with_a_coefficient_of_at_least_100_microvolt_per_K": {"highest_power_factor_over_relaxation_time_1e10_W_per_m_K2_s": {"300 K": 10}, "doping_at_that_power_factor_per_cm3": {"300 K": 5e+20}, "seebeck_coefficient_at_that_power_factor_microvolt_per_K": {"300 K": 101}}, "gap_of_these_bands_eV": 1.15}, "ground_state": {"method": "r²SCAN+rVV10", "program": "dft", "energy_above_hull_meV_per_atom": 53, "magnetic_order": "none"}, "notes_on_the_results": {"notes": ["The undoped crystal's own electrons and holes change the coefficient by 10 μV/K or more up to 10¹⁸ per cm³ at 900 K, and the second set's often at heavier doping and lower temperature too. Those values hang on the gap, and on giving electrons and holes the same relaxation time. r²SCAN usually makes a gap too narrow. HSE06 gives these bands a gap of 1.74 eV.", "The bands have a gap of 1.15 eV, against a gap of 1.18 eV without spin–orbit coupling.", "Within 0.3 eV of their top, the valence bands have maxima at Γ (one valley), at Γ (one valley, 0.04 eV lower) and at Γ (one valley, 0.11 eV lower).", "The undoped values hang on the gap, and the coefficient above all on the assumption that electrons and holes have the same relaxation time. At 600 and 900 K they hold only for a perfect crystal, since a real one's defects can outnumber so few carriers. At 600 K the coefficient can be tens of μV/K off, since the sums count no state over 18 kT from the Fermi level. At 300 K the gap is too wide for the sums to give them.", "The highest power factor is sought among the dopings of 10¹⁷ to 10²¹ per cm³ that give the coefficient the carriers' own sign, and leave the Fermi level within 0.5 eV of the gap. At 900 K it is still rising at one of those limits. At 300 K its coefficient is under 100 μV/K in size, so the carriers' own conduction of heat would leave a poor thermoelectric."]}, "run_times": {"this_property": ["r²SCAN single point, 2 runs (12 atoms): 12 s (36 k-points) and 14 s (128 k-points) on 4 vCPUs (AMD EPYC).", "r²SCAN single point with band energies, 2 runs (12 atoms, 36 k-points): 11 s (bands at 4 k-points) and 29 s (bands at 57 k-points) on 4 vCPUs (AMD EPYC).", "r²SCAN+SOC single point with band energies, 4 runs (12 atoms, 36 k-points): from 18 s (bands at 14 k-points) to 43 s (bands at 34 k-points) on 16 vCPUs (Intel Xeon), summing to 2.1 min.", "BoltzTraP2, band interpolation and Boltzmann transport (12 atoms, 14 bands, 118 irreducible k-points): 10 s on 4 vCPUs (AMD EPYC).", "BoltzTraP2, band interpolation and search for valleys (12 atoms, 14 bands, 118 irreducible k-points): 8 s on 4 vCPUs (AMD EPYC).", "Together these used 39 vCPU-minutes."]}}